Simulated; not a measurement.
{"formula": "SrLa2Se4", "space_group": "Fd-3m", "property": "electric field gradients and quadrupole couplings", "method": {"name": "r²SCAN+rVV10", "program": "dft", "known_error": "In our tests on 74 crystals, 83 quadrupole couplings of various elements lay typically 10% from the measured ones, and within 25% four times in five, though small ones can be far off."}, "notes": ["The gradients are for atoms at rest. Vzz is the tensor's principal value of largest size. A coupling is the size of eQVzz/h, for the isotope's tabulated quadrupole moment Q (Stone, IAEA, INDC(NDS)-0833, 2021).", "The remaining notes are on the crystal's structure and ground state.", "The gap in r²SCAN+rVV10 is typically 20 to 30% too narrow, by our tests."], "caution": "The crystal's structure or ground state is in some doubt; see the notes after the results.", "values": {"sites": {"Sr": {"Vzz_1e21_V_per_m2": 0.0}, "La": {"Vzz_1e21_V_per_m2": -4.54, "asymmetry": 0.0, "Vzz_axis": "along ⟨111⟩", "isotope": "139La", "quadrupole_coupling_size_MHz": 22.6, "highest_NQR_line_MHz": 4.85}, "Se": {"Vzz_1e21_V_per_m2": -0.66, "asymmetry": 0.0}}}, "structure": {"origin_choice": 2, "cell": {"a": 12.594}, "sites": [["Sr", "8a", 0.125, 0.125, 0.125], ["La", "16d", 0.5, 0.5, 0.5], ["Se", "32e", 0.2615, 0.2615, 0.2615]], "relaxed_in": "r²SCAN+rVV10", "starting_structure": "a guess, made by putting other elements into a known structure and scaling its cell"}, "ground_state": {"method": "r²SCAN+rVV10", "program": "dft", "energy_above_hull_meV_per_atom": 153, "magnetic_order": "none"}, "notes_on_the_results": {"notes": ["Among the atoms of La, Vzz lies along 4 different directions.", "The remaining notes are on the crystal's structure and ground state.", "The crystal lies 153 meV per atom above another structure of this formula, one from the Materials Project in space group I-42d."]}, "run_times": {"this_property": ["r²SCAN+rVV10 single point with electric field gradients (14 atoms, 5×5×5 k-mesh): 41 s on 4 vCPUs (Intel Xeon)."]}}